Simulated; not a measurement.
{"formula": "KBr", "space_group": "Fm-3m", "property": "the elastic constants, and the bulk, shear and Young's moduli", "method": {"name": "small strains, starting from the crystal as relaxed in PBE+D3", "program": "our DFT code", "run_in": "PBE+D3", "as_run": ["Our DFT code strained the relaxed crystal, in PBE+D3."], "in_general": "The cell is strained slightly along each independent direction, its atoms are relaxed, and the elastic constants are read from the stresses, in the ground state's own method and magnetic order. The moduli are Hill's means for a dense polycrystal at 0 K. They say how a perfect crystal gives at first, and nothing of when it yields or breaks. Our DFT code, VASP or ABINIT gives the forces and stresses, and our own scripts fit the constants to them. Outside our DFT code they also relax the atoms, and they correct VASP's stress for its cutoff."}, "notes": ["Our DFT code strained the relaxed crystal, in PBE+D3."], "caution": "Some of these results are doubtful; see the notes after them.", "values": {"bulk_modulus_in_GPa": 16, "shear_modulus_in_GPa": 8, "Young's_modulus_in_GPa": 21}, "structure": {"cell": {"a": 6.565}, "sites": [["K", "4a", 0, 0, 0], ["Br", "4b", 0.5, 0.5, 0.5]], "relaxed_in": "PBE+D3", "starting_structure": "a measured one from the Crystallography Open Database"}, "notes_on_the_results": {"notes": ["Elastic constants in GPa (atoms relaxed under strains of about 1%): C₁₁ = 40.0, C₁₂ = 4.1, C₄₄ = 4.7.", "A polycrystal, by Hill's mean: bulk modulus 16.0 GPa, shear modulus 8.4 GPa, Young's modulus 21.4 GPa, Poisson's ratio 0.28. The crystal is so anisotropic that the mean is only a rough guide, since Reuss's and Voigt's bounds put the shear modulus between 6.7 and 10.0 GPa."]}, "run_times": {"this_calculation": ["Our DFT code, PBE+D3 relaxation in a fixed cell for the elastic constants, 2 runs (2 atoms, 7×7×7 k-mesh, 1 step): 2 s each on 4 vCPUs (Intel Xeon)."]}}